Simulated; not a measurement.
{"formula": "RbScF4", "space_group": "Cmcm", "property": "refractive index and optical absorption", "method": {"name": "r²SCAN by independent particles, moved to HSE06's gap, without excitons, local fields, phonons or spin–orbit coupling", "program": "dft", "known_error": "In our tests on 54 crystals with direct gaps over 1.2 eV, it missed the refractive index measured below the gap by 3% on average, while Abbe numbers were about a quarter too high, and absorption near the edge was often only half the measured."}, "notes": ["The onsets rest on HSE06's gap, which is too narrow in such halides, and leave out excitons, which lower a real edge and so take back part of that error. In our tests on five, that gap lay from 1.5 eV under the measured edge of absorption to 0.3 above it.", "The remaining notes are on the crystal's structure and ground state.", "The gap of a halide in r²SCAN is typically 25 to 35% too narrow, by our tests."], "structure": {"cell": {"a": 4.12, "b": 16.328, "c": 6.301}, "sites": [["Rb", "4c", 0, 0.3239, 0.25], ["Sc", "4c", 0, 0.0824, 0.25], ["F", "4a", 0, 0, 0], ["F", "4c", 0, 0.5754, 0.25], ["F", "8f", 0, 0.1691, 0.0362]], "relaxed_in": "r²SCAN", "starting_structure": "a calculated one from the Alexandria database"}, "values": {"refractive_index_at_long_wavelengths": 1.43, "electronic_permittivity": 2.04, "refractive_index_at_589_nm": 1.44, "refractive_index_at_589_nm_by_polarisation": {"along a": 1.42, "along b": 1.44, "along c": 1.45}, "birefringence_at_long_wavelengths": 0.024, "birefringence_at_589_nm": 0.025, "abbe_number": 86, "onset_of_direct_absorption_at_1_per_μm_eV": 8.95, "onset_above_band_gap_eV": 0.27, "onset_of_direct_absorption_at_10_per_μm_eV": 9.21, "direct_absorption_at_589_nm_per_μm": 0, "efficiency_of_an_ideal_solar_cell_0.5_μm_thick_by_direct_absorption_percent": 0.0}, "ground_state": {"method": "r²SCAN", "program": "dft", "energy_above_hull_meV_per_atom": 19, "magnetic_order": "none"}, "notes_on_the_results": {"notes": ["Every transition is moved up by 1.77 eV, which makes the least direct gap 8.69 eV, as in HSE06. That is also its band gap.", "The transition across r²SCAN's least direct gap, at Γ, is forbidden or nearly so: its Kane energy 2|p|²/m is under 0.01 eV. The first transition at that point whose mean Kane energy is 1 eV or more lies 0.66 eV higher.", "Some polarisation reaches 1 per μm at 8.91 eV, and at 9.22 eV all of them do, a spread of 0.31 eV. By axis, it is first reached at 9.22 eV along a, 9.14 eV along b and 8.91 eV along c.", "Up to 16 eV, the mean ε₂, smoothed by 0.1 eV, has peaks of 2.3 at 9.9 eV and 2.3 at 12.1 eV.", "The remaining notes are on the crystal's structure and ground state.", "Another structure of this formula, one from the Materials Project in space group Cmcm too but with its atoms arranged differently, lies 11 meV per atom below the crystal."]}, "run_times": {"this_property": ["HSE06 single point with band energies (12 atoms, 36 k-points, bands at 3 k-points): 11 s on 16 vCPUs (Intel Xeon).", "r²SCAN single point with independent-particle optics (12 atoms, 120 k-points, 60-point k-mesh for the optics, 107 bands, k·p interpolation between the k-points): 45 s on 4 vCPUs (Intel Xeon).", "r²SCAN single point with independent-particle optics (12 atoms, 120 k-points, 1 k-point for the optics, 42 empty bands): 15 s on 4 vCPUs (Intel Xeon).", "Together these used 6.9 vCPU-minutes."]}}